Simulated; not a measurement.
{"formula": "IOF3", "space_group": "P2_12_12_1", "property": "Bader charges", "method": {"name": "r²SCAN+rVV10, with Bader's analysis of the density", "program": "our DFT code", "known_error": "In our tests on over 100 crystals, our DFT code's and VASP's mean charges of an element differed by 0.01 e in the median, and by about 0.3 e at most, in perchlorates, where our DFT code's match a calculation with all the electrons."}, "notes": ["A Bader charge is not an oxidation state: in a salt it's usually smaller, and in an alloy it also counts how the atoms share the space.", "Our own script averages the atoms' charges, and gives any maximum of the density on a bond between two like atoms of a non-metal or metalloid to those atoms.", "The values leave out spin–orbit coupling.", "The remaining notes are on the crystal's structure and ground state.", "The gap of a halide in r²SCAN+rVV10 is typically 25 to 35% too narrow, by our tests.", "With spin–orbit coupling a gap in r²SCAN+rVV10 is usually too narrow, so it needn't be nearer the real one than the gap without."], "caution": "The crystal's structure or ground state is in some doubt; see the notes after the results.", "structure": {"cell": {"a": 4.954, "b": 5.37, "c": 11.132}, "sites": [["I", "4a", 0.1563, 0.0667, 0.0903], ["O", "4a", 0.1854, 0.6578, 0.5315], ["F", "4a", 0.0335, 0.2813, 0.2197], ["F", "4a", 0.038, 0.0081, 0.6839], ["F", "4a", 0.1787, 0.1222, 0.4611]], "relaxed_in": "r²SCAN+rVV10", "starting_structure": "a calculated one from the Materials Project"}, "values": {"mean_charges_e": {"I": 3.06, "O": -1.08, "F": -0.66}, "mean_basin_volumes_Å3": {"I": 13.5, "O": 14.7, "F": 15.2}}, "ground_state": {"method": "r²SCAN+rVV10", "program": "our DFT code", "energy_above_hull_meV_per_atom": 6, "magnetic_order": "none"}, "notes_on_the_results": {"notes": ["The remaining notes are on the crystal's structure and ground state.", "Learned potentials relaxed some other structures of this formula and put them higher, and DFT didn't calculate them, so one may still be lower."]}, "run_times": {"this_property": ["Our DFT code, r²SCAN+rVV10 single point with Bader charges (20 atoms, 144 k-points): 33 s on 16 vCPUs (AMD EPYC)."]}}